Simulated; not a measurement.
{"formula": "KNiF3", "space_group": "Pm-3m", "property": "the elastic constants, and the bulk, shear and Young's moduli", "method": {"name": "small strains, starting from the crystal as relaxed in vdW-DF-cx", "program": "VASP 6.6.1", "run_in": "vdW-DF-cx", "as_run": ["VASP strained the relaxed crystal, in vdW-DF-cx."], "in_general": "The cell is strained slightly along each independent direction, its atoms are relaxed, and the elastic constants are read from the stresses, in the ground state's own method and magnetic order. The moduli are Hill's means for a dense polycrystal at 0 K. They say how a perfect crystal gives at first, and nothing of when it yields or breaks. Our DFT code, VASP or ABINIT gives the forces and stresses, and our own scripts fit the constants to them. Outside our DFT code they also relax the atoms, and they correct VASP's stress for its cutoff."}, "notes": ["VASP strained the relaxed crystal, in vdW-DF-cx."], "values": {"bulk_modulus_in_GPa": 82, "shear_modulus_in_GPa": 43, "Young's_modulus_in_GPa": 111}, "structure": {"cell": {"a": 3.998}, "sites": [["K", "1a", 0, 0, 0], ["Ni", "1b", 0.5, 0.5, 0.5], ["F", "3c", 0, 0.5, 0.5]], "relaxed_in": "vdW-DF-cx", "starting_structure": "a measured one from the Crystallography Open Database"}, "notes_on_the_results": {"notes": ["Elastic constants in GPa (atoms relaxed under strains of about 1%): C₁₁ = 159, C₁₂ = 44.0, C₄₄ = 35.7.", "A polycrystal, by Hill's mean: bulk modulus 82.4 GPa, shear modulus 43.3 GPa, Young's modulus 111 GPa, Poisson's ratio 0.28."]}, "run_times": {"this_calculation": ["The learned potential PET-OMat, finite-difference Hessian to precondition DFT's relaxation, 3 runs (10 atoms): 1 s each on 4 vCPUs (AMD EPYC), summing to 3 s.", "VASP, vdW-DF-cx relaxation in a fixed cell for the elastic constants, 3 runs (10 atoms, 5×5×5 k-mesh, spin-polarised, 1 step): 80 s to 2.7 min each on 16 vCPUs, summing to 6.1 min.", "Together these used 97 vCPU-minutes."]}}